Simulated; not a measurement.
{"formula": "Y6MgZn", "space_group": "I4/mmm", "property": "a calculation that gave no result", "of": {"calculation": "magnetocrystalline anisotropy", "settings": {"functional": "r2SCAN", "self-consistent": false}}, "method": {"name": "magnetocrystalline anisotropy, for the crystal as relaxed in r²SCAN", "program": "dft"}, "notes": ["The remaining notes are on the crystal's structure and ground state.", "r²SCAN can give a metal moments that are too large, or that the real one lacks, and can choose the wrong order."], "structure": {"cell": {"a": 5.216, "c": 17.226}, "sites": [["Y", "4e", 0, 0, 0.2489], ["Y", "8g", 0, 0.5, 0.1084], ["Mg", "2a", 0, 0, 0], ["Zn", "2b", 0, 0, 0.5]], "relaxed_in": "r²SCAN", "starting_structure": "a calculated one from the Alexandria database"}, "ground_state": {"method": "r²SCAN", "program": "dft", "energy_above_hull_meV_per_atom": 55, "magnetic_order": "antiferromagnetic"}, "notes_on_the_results": {"notes": ["The anisotropy is not settled, since the spins' response to spin–orbit coupling could not be solved."]}, "run_times": {"this_calculation": ["r²SCAN single point with force-theorem magnetic anisotropy, stopped by an error, 2 runs (8 atoms, 147 k-points, spin-polarised): 46 to 62 s each on 16 vCPUs (AMD EPYC)."]}}